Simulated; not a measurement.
{"formula": "Y6ScMg5", "space_group": "Immm", "property": "magnetic ground state among collinear orders", "method": {"name": "r²SCAN", "program": "dft", "known_error": "On metals with no moment on V to Ni or in an f shell in our tests, it told rightly whether a magnet has a net moment or is an antiferromagnet in 4 of 7, gave moments to 7 of 18 that have no magnetic order, and made weak magnets' moments several times too large. Its competing phases and elements may have used any of our builds. Put on one zero, their energies agreed within 0.13 meV per atom in nine of ten, but about one magnetic run in fifty ended in another state."}, "notes": ["The moments are spins alone, and a site's is that within a sphere whose radius is about 0.4 of its atom's shortest bond.", "A label such as Y1 counts that element's sites, in the structure's order.", "The polarisation is averaged over about 0.1 eV."], "caution": "Some of these results are doubtful; see the notes after them.", "values": {"magnetic_order": "ferromagnetic", "kind_of_order_is_decided_in_this_method": true, "net_moment_μB_per_formula_unit": 0.51, "magnetisation_T": 0.017, "site_moments_μB": {"Y1": 0.16, "Y2": -0.04, "Sc": 0.08}, "spin_polarisation_at_fermi_level_percent": 13, "list_of_orders": [{"order": "parallel spins (0.1 μB on Y)", "energy_meV_per_magnetic_atom": 0}, {"order": "no moments", "energy_meV_per_magnetic_atom": 5.0}]}, "structure": {"cell": {"a": 5.395, "b": 7.67, "c": 16.261}, "sites": [["Y", "4g", 0, 0.2523, 0], ["Y", "8l", 0, 0.2494, 0.3325], ["Sc", "2b", 0, 0.5, 0.5], ["Mg", "2c", 0.5, 0.5, 0], ["Mg", "4i", 0, 0, 0.1622], ["Mg", "4j", 0.5, 0, 0.3336]], "relaxed_in": "r²SCAN", "starting_structure": "a calculated one from the Alexandria database"}, "ground_state": {"method": "r²SCAN", "program": "dft", "energy_above_hull_meV_per_atom": 32}, "notes_on_the_results": {"notes": ["By their coarse meshes of k-points, the list's energies can be several meV off.", "DFT often gives a metal weak moments that the real one lacks, so this one's may not be real.", "This is the lowest state found from seven collinear starts. The list's distances and energies, per magnetic atom, are from rougher runs with fewer k-points, on the structure relaxed from parallel spins. With the full k-points, and relaxed only where that promised a gain, the best other state lies 5.8 meV per magnetic atom higher. The atoms that count as magnetic here are 1/3 of the Y."]}}